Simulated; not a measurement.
{"formula": "TmCuB5O10", "space_group": "Ibam", "property": "orbital make-up of the electronic states", "method": {"name": "r²SCAN+U (U = 3 eV on Cu), with Löwdin's projections of the states", "program": "our DFT code", "known_error": "In our tests on eleven compounds of Cr to Ni, VASP's U, which acts on other orbitals than our DFT code's, gave the d states 1 to 9 points more of the valence edge, in one made the lowest empty state another band's, and moved the d states' centre up by up to 0.4 eV and the anion's p down by up to 0.6 in the five where those were compared, while another choice of orbitals often changes a share by 10 to 60% of itself."}, "notes": ["Our DFT code projects the states on free atoms' orbitals, made orthogonal by Löwdin's method, and our own script averages over energy, so counts and shares are approximate.", "A shell's centre is the mean energy of the middle 80% of its filled states, over all its element's atoms, and its marks are the means around their 10% and 90% points. Its count includes its share of the bonds, so a formally empty shell has one too.", "What a shell has below the lowest energy that is counted, as in the 2s bands of N, O and F, is left out, so its count can be short.", "Energies are from the valence-band top, and states are counted down to −12 eV. A shell may have gaps between its marks, so its centre is a mean and needn't be a level. Weight in a distant band can pull a mark far out, and the centre too.", "The U lowers the filled states of the shell that it acts on and raises the empty ones, so these figures depend on its size.", "The shares of the highest filled and the lowest empty state are means over any states that are degenerate with them. Those within 0.3 eV can differ, since a flatter band nearby can outweigh that state.", "The rest of the states lies in shells that aren't named, such as most elements' outer s, or in no orbital, as between the atoms. Most metals' empty p shells aren't projected on, so their neighbours' counts and shares take in part of that weight.", "The d shell of Tm is wide enough to take in part of the neighbours' states, so its weight in the filled states can be too high.", "The remaining notes are on the crystal's structure and ground state.", "Tm is calculated as trivalent, with its 4f electrons held in the core, so their moment and levels are left out. Its PAW file is pslibrary's, regenerated with an added f projector that was set by agreement with VASP.", "Tm's empty 4f level may really lie below the conduction band, and narrow the gap.", "In our tests on ten oxides and oxychlorides of divalent Cu, the gap in r²SCAN with a U missed measured ones by 0.4 eV on average, and was from 1.0 too narrow to 0.4 too wide.", "r²SCAN+U can choose the wrong magnetic order, or give one to a crystal that really has none."], "caution": "The crystal's structure or ground state is in some doubt; see the notes after the results.", "values": {"filled_shells": {"Tm 5d": {"electrons_per_atom": 1.1, "centre_eV": -3.81, "lower_mark_eV": -6.6, "upper_mark_eV": -1.6}, "Cu 3d": {"electrons_per_atom": 9.2, "centre_eV": -3.0, "lower_mark_eV": -5.3, "upper_mark_eV": -1.0}, "B 2p": {"electrons_per_atom": 1.1, "centre_eV": -5.57, "lower_mark_eV": -8.3, "upper_mark_eV": -2.7}, "O 2p": {"electrons_per_atom": 4.9, "centre_eV": -3.56, "lower_mark_eV": -7.6, "upper_mark_eV": -1.0}}, "shares_within_0.3_eV_of_the_valence_band_top_percent": {"O 2p": 76, "Cu 3d": 19, "B 2p": 1, "Tm 5d": 1, "the rest": 4}, "shares_within_0.3_eV_of_the_conduction_band_bottom_percent": {"Cu 3d": 69, "O 2p": 25, "B 2p": 1, "the rest": 5}, "shares_of_the_highest_filled_state_percent": {"O 2p": 82, "Cu 3d": 16, "the rest": 2}, "shares_of_the_lowest_empty_state_percent": {"Cu 3d": 69, "O 2p": 24, "B 2p": 1, "the rest": 5}, "other_spins_edge_below_the_valence_band_top_eV": 0.15, "other_spins_edge_above_the_conduction_band_bottom_eV": 3.02, "top_and_bottom_have_opposite_spins": true}, "structure": {"cell": {"a": 6.157, "b": 8.481, "c": 12.605}, "sites": [["Tm", "4a", 0, 0, 0.25], ["Cu", "4c", 0, 0, 0], ["B", "4b", 0.5, 0, 0.25], ["B", "16k", 0.1181, 0.308, 0.0992], ["O", "8j", 0.1498, 0.3749, 0], ["O", "16k", 0.0642, 0.1558, 0.112], ["O", "16k", 0.1515, 0.4054, 0.1862]], "relaxed_in": "r²SCAN+U (U = 3 eV on Cu)", "starting_structure": "a measured one from the Crystallography Open Database"}, "ground_state": {"method": "r²SCAN+U", "program": "our DFT code", "energy_above_hull_meV_per_atom": 20, "magnetic_order_without_4f_moments": "ferromagnetic", "kind_of_order_is_decided_in_this_method": false}, "notes_on_the_results": {"notes": ["The remaining notes are on the crystal's structure and ground state.", "The crystal's relaxation began in space group Iba2 with 34 atoms in the primitive cell, and ended within 0.03 Å of the higher symmetry of space group Ibam.", "The magnetic order is undecided, since the lowest states are too close to rank with confidence.", "The gap depends on the order: in r²SCAN+U and on the same k-points, another state, with opposed spins and no net moment, has a gap that is 0.09 eV wider.", "The electrons with a U may settle in several states, and this is the lowest that a search found in this cell."]}, "run_times": {"this_property": ["Our DFT code, r²SCAN+U single point with density of states (34 atoms, 5×5×5 k-mesh, 11×11×11 k-mesh for the density of states, spin-polarised): 2.5 min on 16 vCPUs (AMD EPYC)."]}}